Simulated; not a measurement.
{"formula": "CaCuCmO3Cl", "space_group": "P4/nmm", "property": "refractive index and optical absorption", "method": {"name": "r²SCAN by independent particles, moved to HSE06's gap, without excitons, local fields, phonons or spin–orbit coupling", "program": "dft", "known_error": "In our test on PbTe, whose gap spin–orbit coupling nearly closes, this method falsely made it a solar cell of 28% efficiency."}, "notes": ["The onsets share the error of HSE06's gap. We have no test on such magnets, and in our tests on four magnetic dioxides of actinides HSE06 missed the measured gap by 0.3 eV on average.", "The remaining notes are on the crystal's structure and ground state.", "Nearly all the compounds of Cm from which the hull is built are copies of like elements' compounds, so a missing competing phase is likelier than usual.", "r²SCAN binds monovalent Cu in oxides too weakly against divalent Cu and the metal, by about 0.1 eV for each Cu atom in our test against measurement. So it makes Cu₂O unstable against CuO and Cu, though the real one is stable. r²SCAN binds monovalent Cu in halides too weakly against divalent Cu and the metal, by 0.3 to 0.5 eV for each Cu atom in our tests against measurement. So it makes the real CuCl, CuBr and CuI unstable, and halides with less Cu too stable.", "The ground state's band edges weren't searched for again with spin–orbit coupling, so its gap with that may be too wide. The ground state's two gaps alone don't show whether spin–orbit coupling has inverted the bands.", "With spin–orbit coupling a gap in r²SCAN is usually too narrow, unless the bands are inverted, so it needn't be nearer the real one than the gap without.", "r²SCAN can choose the wrong magnetic order, or give one to a crystal that really has none."], "caution": "Some of these results are doubtful; see the notes after them.", "values": {"refractive_index_at_long_wavelengths": 2.14, "electronic_permittivity": 4.58, "refractive_index_at_589_nm": 2.25, "refractive_index_at_589_nm_by_polarisation": {"across c": 2.38, "along c": 1.97}, "birefringence_at_long_wavelengths": 0.302, "birefringence_at_589_nm": 0.414, "abbe_number": null, "onset_of_direct_absorption_at_1_per_μm_eV": 3.24, "onset_above_band_gap_eV": 0.7, "onset_of_direct_absorption_at_10_per_μm_eV": 3.5, "direct_absorption_at_589_nm_per_μm": 0, "efficiency_of_an_ideal_solar_cell_0.5_μm_thick_by_direct_absorption_percent": 3.0}, "structure": {"origin_choice": 2, "cell": {"a": 3.891, "c": 13.596}, "sites": [["Ca", "2c", 0.25, 0.25, 0.3382], ["Cu", "2c", 0.25, 0.25, 0.7757], ["Cm", "2c", 0.25, 0.25, 0.0911], ["O", "2a", 0.75, 0.25, 0], ["O", "4f", 0.75, 0.25, 0.2271], ["Cl", "2c", 0.25, 0.25, 0.5756]], "relaxed_in": "r²SCAN", "starting_structure": "a guess, made by putting other elements into another crystal's structure, with its cell estimated from like compounds, by learned potentials and a fit to DFT's volumes"}, "ground_state": {"method": "r²SCAN", "program": "dft", "energy_above_hull_meV_per_atom": 11, "magnetic_order": "antiferromagnetic"}, "notes_on_the_results": {"notes": ["Spin–orbit coupling takes much of r²SCAN's gap, so this spectrum, which lacks it, may be far from the real one.", "Every transition is moved up by 2.38 eV, which makes the least direct gap 2.95 eV, as in HSE06. The band gap in HSE06 is 2.53 eV, and without phonons nothing is absorbed between the two.", "The transition across r²SCAN's least direct gap is forbidden or nearly so: its Kane energy 2|p|²/m is under 0.01 eV. No transition at that point up to 3.0 eV higher has a mean Kane energy of 1 eV.", "Some polarisation reaches 1 per μm at 2.95 eV, and each has done so by 3.28 eV. But they don't all reach it at once until 3.52 eV. By axis, it is first reached at 3.22 eV across c and 2.95 eV along c.", "Up to 10 eV, the mean ε₂, smoothed by 0.1 eV, has peaks of 8.6 at 3.8 eV and 1.7 at 4.8 eV.", "The mean index rises by 0.1066 from 656 to 486 nm, for an Abbe number of 11.7, which doesn't count, since with phonons the crystal would absorb some of that light across its indirect gap.", "Sunlight (AM1.5G) offers 5.8 mA/cm² above the band gap of 2.53 eV, of which a film 500 nm thick on a mirror, with no reflection at its front, absorbs 1.5 by direct transitions. With only the radiative loss of a perfect absorber with that gap, a film's efficiency would be 3.0%. With so indirect a gap a real film also absorbs with a phonon's help, as silicon does, and could be far more efficient. That is as uncertain as the absorption near the edge.", "The shift exceeds the gap that it corrects, so the strength of the absorption near the edge is uncertain. Where that absorption is strong, the index is uncertain too, even at long wavelengths. In a magnet one shift for all transitions is crude, and those within an ion's own shell, which colour many such crystals, are missing. With Cm, spin–orbit coupling could lower the edge by anything from almost nothing to about 1.2 eV, and no value from this spectrum is corrected for that. If p, d or f levels of Cm form a band edge, spin–orbit coupling mixes them, which can brighten a weak or forbidden transition, though not one that parity forbids, and can shrink the spread between polarisations. r²SCAN misplaces the f levels of Cm, so the transitions from or to them are unreliable.", "The order of its spins splits polarisations that the given structure makes alike, so the spread of the onsets is unsure, and the birefringence may owe something to that order.", "The remaining notes are on the crystal's structure and ground state.", "Without a U, the gap in r²SCAN of a compound with moments on an open d shell can be several times too narrow."]}, "run_times": {"this_property": ["HSE06 single point with band energies (28 atoms, 18 k-points, bands at 6 k-points, spin-polarised): 5.3 min on 16 vCPUs (AMD EPYC).", "r²SCAN single point with independent-particle optics, 2 runs (28 atoms, 100 k-points, spin-polarised): 3.7 min (1 k-point for the optics, 105 empty bands) and 62 min (155 empty bands, k·p interpolation between the k-points) on 16 vCPUs (Intel Xeon).", "Together these used 19 vCPU-hours."]}}